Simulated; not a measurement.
{"formula": "ZnNb6S8", "space_group": "P-3", "property": "relaxed structure and formation energy", "method": {"name": "r²SCAN", "program": "dft", "known_error": "On compounds other than oxides and halides in our tests, it missed measured formation enthalpies by 0.06 eV per atom and volumes by 1.6% on average. Its competing phases and elements may have used any of our builds. Put on one zero, their energies agreed within 0.13 meV per atom in nine of ten, but about one magnetic run in fifty ended in another state."}, "notes": ["A learned potential took the relaxation's first steps, and DFT finished it. No distortion of lower symmetry was looked for, except any that an order of spins or orbitals brings, so the crystal may be unstable against one.", "The hull is built from a list of measured and predicted phases of these elements, in the same method. Most of those were relaxed by a learned potential and then loosely by DFT, which in a few left the potential's cell as it was.", "In our tests the cohesive energies of 22 transition metals missed by 0.4 eV per atom on average, and a compound carries its elements' errors in proportion.", "The states at the Fermi level are averaged over about 0.1 eV.", "A label such as S1 counts that element's sites, in the structure's order.", "The formation energy is relative to hcp Zn, bcc Nb and orthorhombic S₈.", "Our list of phases has no other structure of this formula, so none was compared.", "The relaxed crystal is itself among the listed phases, one from the Materials Project."], "structure": {"cell": {"a": 9.656, "c": 3.363}, "sites": [["Zn", "1a", 0, 0, 0], ["Nb", "6g", 0.1109, 0.4852, 0.2503], ["S", "2d", "1/3", "2/3", 0.75], ["S", "6g", 0.0577, 0.7138, 0.2493]], "relaxed_in": "r²SCAN", "before_relaxation": {"source": "a calculated one from the Materials Project", "space_group": "P-3", "cell": {"a": 9.679, "c": 3.389}, "sites": [["Zn", "1a", 0, 0, 0], ["Nb", "6g", 0.1146, 0.4864, 0.2504], ["S", "2d", "1/3", "2/3", 0.75], ["S", "6g", 0.0569, 0.7123, 0.2493]]}}, "values": {"formation_energy_eV_per_atom": -1.151, "energy_above_hull_meV_per_atom": 71, "cohesive_energy_eV_per_atom": 5.4, "band_gap_eV": 0.0, "states_at_fermi_level_per_eV_per_atom": 0.35, "unenhanced_sommerfeld_coefficient_mJ_per_K2_per_mol_of_atoms": 0.83, "density_g_per_cm3": 5.38, "volume_Å3_per_atom": 18.11, "magnetic_order": "none", "dimensions_of_bonding": 3, "is_polar": false, "nearest_neighbours_Å": {"Nb–S": 2.46, "Zn–S": 3.19}, "neighbours": {"Zn": "6 S at 3.19 Å", "Nb": "6 S at 2.46 to 2.65 Å and 6 Nb (2 at 2.85, 2 at 3.36 and 2 at 3.43 Å) [NbS₆ octahedron, angles 80 to 110°]", "S1": "6 Nb at 2.60 Å", "S2": "4 Nb (2 at 2.46, 1 at 2.50 and 1 at 2.65 Å) and 1 Zn at 3.19 Å"}, "shortest_distances_of_other_pairs_Å": {"Zn–Zn": 3.36}, "lowest_mixture_of_other_formulas": [{"formula": "Nb3S4", "space_group": "P6_3/m", "share_of_atoms": 0.467, "formation_energy_eV_per_atom": -1.303, "structure_is_from": "the Materials Project"}, {"formula": "Nb2S3", "space_group": "P6_322", "share_of_atoms": 0.444, "formation_energy_eV_per_atom": -1.341, "structure_is_from": "our own calculations"}, {"formula": "NbZn3", "space_group": "Pm-3m", "share_of_atoms": 0.089, "formation_energy_eV_per_atom": -0.203, "structure_is_from": "the Materials Project"}], "energy_above_that_mixture_meV_per_atom": 71}, "notes_on_the_results": {"notes": ["Through its 6 S, Zn shares edges with 6 Nb, and corners with 12 Nb. Through its 6 S, Nb shares faces with 2 Nb, edges with 1 Zn and 4 Nb, and corners with 2 Zn and 8 Nb (Nb–S–Nb 127 to 135°).", "No lower state came from starting with parallel spins."]}, "run_times": {"relaxation_and_ground_state": ["The learned potential PET-MAD, first guess at the structure, which DFT may not use (15 atoms): 11 s on 4 vCPUs (Intel Xeon).", "r²SCAN single point, 2 runs (15 atoms): 11 s (144 k-points, light settings) and 17 s (45 k-points, spin-polarised) on 4 vCPUs (AMD EPYC).", "r²SCAN single point, 2 runs (15 atoms, 144 k-points, spin-polarised, light settings): 9 to 10 s each on 16 vCPUs (AMD EPYC).", "r²SCAN relaxation, 2 runs (15 atoms): 12 s (144 k-points, 7 steps) and 16 s (375 k-points, 4 steps) on 16 vCPUs (AMD EPYC).", "r²SCAN single point with band energies (15 atoms, 192 k-points, bands at 146 k-points): 10 s on 16 vCPUs (AMD EPYC).", "Together these used 18 vCPU-minutes."]}}